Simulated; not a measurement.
{"formula": "Ca2Cu4Sn3Ge", "space_group": "P-4m2", "property": "Bader charges", "method": {"name": "r²SCAN, with Bader's analysis of the density", "program": "our DFT code", "known_error": "In our tests on over 100 crystals, our DFT code's and VASP's mean charges of an element differed by 0.01 e in the median, and by about 0.3 e at most, in perchlorates, where our DFT code's match a calculation with all the electrons."}, "notes": ["Sites are numbered by element in the order of the structure's list, and are given only where an element's atoms differ by 0.05 e or more.", "A Bader charge is not an oxidation state: in a salt it's usually smaller, and in an alloy it also counts how the atoms share the space.", "Our own script averages the atoms' charges, and gives any maximum of the density on a bond between two like atoms of a non-metal or metalloid to those atoms.", "Electrons between the atoms, as in an electride, count as an atom's unless the density has a maximum there.", "The values leave out spin–orbit coupling."], "structure": {"cell": {"a": 4.337, "c": 10.7}, "sites": [["Ca", "2g", 0, 0.5, 0.248], ["Cu", "1a", 0, 0, 0], ["Cu", "1b", 0.5, 0.5, 0], ["Cu", "2g", 0, 0.5, 0.63], ["Sn", "1c", 0.5, 0.5, 0.5], ["Sn", "2g", 0, 0.5, 0.8676], ["Ge", "1d", 0, 0, 0.5]], "relaxed_in": "r²SCAN", "starting_structure": "a calculated one from the Alexandria database"}, "values": {"mean_charges_e": {"Ca": 1.42, "Cu": -0.39, "Sn": -0.29, "Ge": -0.41}, "charges_of_unlike_sites_e": {"Cu1": -0.32, "Cu2": -0.32, "Cu3": -0.46, "Sn1": -0.05, "Sn2": -0.41}, "mean_basin_volumes_Å3": {"Ca": 14.7, "Cu": 17.6, "Sn": 26.3, "Ge": 22.5}}, "ground_state": {"method": "r²SCAN", "program": "our DFT code", "energy_above_hull_meV_per_atom": 58, "magnetic_order": "none"}, "run_times": {"this_property": ["Our DFT code, r²SCAN single point with Bader charges (10 atoms, 432 k-points): 55 s on 4 vCPUs (AMD EPYC)."]}}